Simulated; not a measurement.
{"formula": "Hf3Pd4Bi2Sb2", "space_group": "I-42m", "property": "electronic permittivity and Born charges", "method": {"name": "HSE06 perturbation theory, with the ions held, on the structure from r²SCAN", "program": "dft", "known_error": "In our tests of HSE06 on 19 crystals without moments, the electronic permittivity was typically 2% from the measured one, and at worst 35% too low."}, "notes": ["The structure's stability wasn't tested in HSE06.", "The values leave out spin–orbit coupling.", "The remaining notes are on the crystal's structure and ground state.", "Without spin–orbit coupling, the gap in r²SCAN of a compound of Pb, Bi or Po can be far wider than the real one, as it is in PbTe and Bi₂Te₃."], "caution": "Some of these results are doubtful; see the notes after them.", "structure": {"cell": {"a": 6.366, "c": 12.676}, "sites": [["Hf", "2a", 0, 0, 0], ["Hf", "4d", 0, 0.5, 0.25], ["Pd", "8i", 0.2375, 0.2375, 0.1334], ["Bi", "4c", 0, 0.5, 0], ["Sb", "4e", 0, 0, 0.2608]], "relaxed_in": "r²SCAN", "starting_structure": "a calculated one from the Open Quantum Materials Database"}, "values": {"electronic_permittivity": null, "refractive_index": null, "principal_refractive_indices": null, "birefringence": null, "reflectance_below_the_gap": null, "electronic_polarisability_Å3_per_formula_unit": null, "electronic_permittivity_tensor": null, "born_charges_e": null}, "ground_state": {"method": "r²SCAN", "program": "dft", "energy_above_hull_meV_per_atom": 0, "magnetic_order": "none"}, "notes_on_the_results": {"notes": ["Those differ slightly, which adds to the error of any difference between the runs, and can by itself fail a check.", "The numbers that follow are only as calculated, and are too unsure to count as results. The response to a field didn't converge with the k-points of our usual mesh, and no finer one was run.", "Electronic permittivity ε∞, with the ions held: 16.08 in the plane of a and b and 16.18 along c, with a mean of 16.12. Well below the gap and above the vibrations, the mean gives a refractive index of 4.014, and the birefringence is 0.012, with the higher index for a field along c.", "Born charges in e, as means over directions: Hf1 +3.07 (principal values +2.15, +3.53 and +3.53), Hf2 +3.05 (principal values +2.79, +2.79 and +3.56), Pd −2.75, Bi +0.27 (principal values −0.25, −0.16 and +1.22), Sb +0.65 (principal values +0.20, +0.66 and +1.08).", "Where the gap without exact exchange is narrow or closed, as it is here, HSE06's electronic permittivity can be far off."]}, "run_times": {"this_property": ["HSE06 single point (11 atoms, 32 k-points): 65 s on 16 vCPUs (Intel Xeon).", "HSE06 DFPT permittivity and Born charges with their ground state (11 atoms, 32 k-points): 10 min on 32 vCPUs (Intel Xeon).", "r²SCAN DFPT permittivity and Born charges with their ground state (11 atoms, 32 k-points): 13 min on 4 vCPUs (Intel Xeon).", "r²SCAN DFPT permittivity and Born charges with their ground state (11 atoms, 5×5×5 k-mesh, further k-points of its own for the field's response): 2.8 min on 16 vCPUs (Intel Xeon).", "Together these used 7.3 vCPU-hours."]}}